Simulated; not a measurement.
{"formula": "GeSeS", "space_group": "Pmm2", "property": "one free layer's structure and bands, and the energy to peel it off the crystal", "method": {"name": "r²SCAN+rVV10, with HSE06 for the gap that is marked so", "program": "dft", "known_error": "In our tests its exfoliation energies lay within the wide scatter of measurements for three crystals and 35% under the one measurement for a fourth, the gaps of 11 monolayers were on average a fifth narrower than tunnelling spectra give on a substrate (which itself narrows them), and the ionisation energies of three dichalcogenides were within 0.15 eV of the usual values on a substrate, so that with the narrow gaps their affinities came out 0.4 to 0.6 eV too large, while wide-gap BN's ionisation energy was 1.5 eV too small. Those tests were all without HSE06."}, "notes": ["A layer's two faces differ, and the crystal's layers all point one way, so the free layer's energy includes that of the field across it, which the crystal lacks.", "X lies along the layer's a, and Y along its b.", "The layer is polar, so its ionisation energies and affinities are for its lower face and then its upper one, by the heights in its structure.", "The layer's values leave out spin–orbit coupling.", "The shortest contact between the crystal's layers is Se–S.", "The layer was relaxed with about 14 Å of vacuum between its images, keeping its symmetry, and wasn't tested for distortions or unstable vibrations. Its cell is converged to about 0.3% by its stress, with any steps made between relaxations in fixed cells.", "The space group and the ground state are the bulk crystal's, as are the sizes of the errors in the later notes, though their warnings about the method hold for the layer too."], "caution": "Some of these results are doubtful; see the notes after them.", "values": {"exfoliation_energy_meV_per_Å2": 16.6, "exfoliation_energy_meV_per_atom": 70, "layer_band_gap_eV": 0.84, "layer_gap_is_direct": null, "layer_least_direct_gap_eV": 0.93, "layer_least_direct_gap_at": "Y", "layer_band_gap_hse06_eV": 1.48, "layer_ionisation_energy_eV": [4.77, 5.17], "layer_electron_affinity_eV": [3.93, 4.32], "layer_step_in_vacuum_level_eV": 0.4, "layer_magnetic_order": "none", "layer_thickness_between_outermost_nuclei_Å": 2.92, "layer_strain_when_freed_percent": 0.0, "layer_spacing_in_the_crystal_Å": 5.72, "shortest_contact_between_layers_Å": 3.77}, "structure": {"free_layer": {"layer_group_in_its_standard_setting": "pmm2", "cell": {"a": 3.516, "b": 3.622, "gamma": 90.0}, "columns": ["element", "x", "y", "height_Å"], "atoms": [["Ge", 0.0, 0.0, 0.058], ["Se", 0.0, 0.5, -1.459], ["S", 0.5, 0.0, 1.459]], "relaxed_in": "r²SCAN+rVV10"}, "bulk_crystal": {"cell": {"a": 3.516, "b": 3.622, "c": 5.722}, "sites": [["Ge", "1a", 0, 0, 0], ["Se", "1b", 0, 0.5, 0.265], ["S", "1c", 0.5, 0, 0.7538]], "relaxed_in": "r²SCAN+rVV10", "starting_structure": "a calculated one from the Alexandria database"}}, "ground_state": {"method": "r²SCAN+rVV10", "program": "dft", "energy_above_hull_meV_per_atom": 50, "magnetic_order": "none"}, "notes_on_the_results": {"notes": ["The layer's gap comes out indirect, with its valence top at Y and its conduction bottom at Γ, but by under 0.1 eV, too little for the method to settle.", "In HSE06, by the DFT code, at the same positions and without spin–orbit coupling or a dipole correction, the layer's gap is 1.48 eV, indirect by 0.12 eV. The crystal's gap in HSE06 is 0.90 eV.", "The remaining notes are on the crystal's structure and ground state.", "The crystal's relaxation began in space group P1 with 3 atoms in the primitive cell, and ended within 0.03 Å of the higher symmetry of space group Pmm2.", "In r²SCAN+rVV10, a gap as narrow as this crystal's is often half the real one, or less."]}, "run_times": {"this_property": ["r²SCAN+rVV10 single point, 5 runs (3 atoms): from 9 s (81 k-points, cell with vacuum) to 24 s (567 k-points) on 4 vCPUs (AMD EPYC), summing to 74 s.", "r²SCAN+rVV10 relaxation in a fixed cell, 3 runs (3 atoms, 81 k-points, cell with vacuum): from 10 s to 16 s (both of those: 4 steps) on 4 vCPUs (AMD EPYC), summing to 37 s.", "r²SCAN+rVV10 single point with band energies, 3 runs (3 atoms, 81 k-points, cell with vacuum): from 10 s (bands at 27 k-points) to 22 s (bands at 135 k-points) on 4 vCPUs (AMD EPYC), summing to 46 s.", "HSE06 single point with band energies, 3 runs (3 atoms): from 17 s (216 k-points, bands at 1 k-point) to 23 s (98 k-points, bands at 4 k-points) on 16 vCPUs, summing to 59 s.", "Together these used 26 vCPU-minutes."]}}